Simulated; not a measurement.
{"formula": "InP", "crystal": "InP", "space_group": "F-43m", "property": "how much a point defect lowers the lattice thermal conductivity", "of": {"defect": "Mg on In's site", "site": "4a (0, 0, 0)", "charge": -1, "unpaired_electrons": 0, "guest's_distance_from_that_site_in_r²SCAN_Å": 0.0, "masses_amu": {"Mg": 24.3, "In": 114.8}, "1e20_per_cm3_as_percent_of_the_atoms": 0.26}, "series": ["Defects on In's site in InP, at a charge of −1, as scatterers of heat", "Mg on In's site in InP, at each charge, as a scatterer of heat", "Mg on In's site in different crystals, at a charge of −1, as a scatterer of heat"], "method": {"programs": "VASP 6.6.1 for the forces, phono3py 4.13 for three-phonon scattering and the Boltzmann equation, FourPhonon 1.3 for four-phonon scattering, and our own scripts for the sum over the three lowest branches, isotope scattering (by Tamura's formula), relaxations, force constants and T-matrix", "steps": ["The defect's spin and starting structure were taken from a separate search of ours in VASP, among several structures. By that search's energies in r²SCAN+rVV10, set against HSE06's band edges, this is its stable charge for Fermi levels from 0.05 to 1.42 eV above the valence-band top, in a gap of 1.42 eV.", "It was relaxed in r²SCAN in supercells of 64 and 216 sites, and from r²SCAN's structure in HSE06 and in PBEsol in 64, each at that method's own lattice constants, in a uniform background charge. Since one k-point can distort a defect in the small supercell, r²SCAN relaxed it there with 4 symmetric ones, and the force that one alone then leaves was taken out of the other two methods' relaxations. Its distances and stretching constants are given for the large supercell in r²SCAN, and for the small one in the other two.", "In each of those, force constants were calculated for the guest and its first neighbours, and for any far-moved or spin-bearing atoms and their neighbours, by moves of ±0.02 Å, with symmetry used for equivalent atoms. In r²SCAN's small supercell that was done for the nearest 17 atoms, out to about the second neighbours, and every method takes the outer ones' part from there. HSE06 and PBEsol take the change from the small supercell to the large one from r²SCAN. Further out, to about 12 Å, the change in the force constants comes from the defect's strain and the pure crystal's third-order constants.", "Each phonon's rate of scattering is the T-matrix's, which holds to all orders for one defect in an endless crystal (after Mingo and others, 2010). It's averaged over the defect's orientations, multiplied by the concentration, and added to the phonon's other rates. A rate that is given for a frequency is a weighted mean over the phonons within about 12% of it, each scaled to it as the fourth power (or within about 20% and as the square, for the pure crystal's). So near a sharp resonance it can be far from the rate at that very frequency. Mass and bonds interfere, so their separate parts don't add up to the whole. A resonance here is a frequency at which one scattering channel's phase shift rises through an odd multiple of π/2, where that channel scatters as strongly as it can. It may be sharp or very broad, and is counted only if the shift goes on by at least 0.1π before it falls back. The shifts are found with the crystal's spectrum smoothed over about 0.2% of its highest frequency, so a resonance that needs a sharper feature of that spectrum, such as a flat band's edge, isn't counted. In 200 tests on coarser grids of frequencies and wavevectors, 96% gave the same result within 3%. In the others the lowest resonance moved by up to 60%, or was found on only one grid.", "The pure crystal was relaxed in each method, at 0 K and with no thermal expansion. HSE06's was relaxed in r²SCAN with the hybrid's change in the forces and stress added, as found in a supercell of 64 atoms.", "Its harmonic force constants come from moving each atom by ±0.02 Å, in r²SCAN in a supercell of 216 atoms. HSE06's and PBEsol's are those, plus the method's own difference from r²SCAN in 64 atoms. Each supercell has one k-point, away from Γ, and a cutoff of 420 eV. The host's In has its d shell in the PAW core. The dipoles' long-range part has VASP's Born charges in PBEsol, and the electronic permittivity in r²SCAN from our DFT code. It's multiplied by 1.01 in HSE06 and 0.87 in PBEsol, as fitted to their distant force constants.", "Its third- and fourth-order constants were fitted to the forces in small, randomly shaken supercells, in r²SCAN and in PBEsol. HSE06 has no fit of its own. It takes r²SCAN's, with the third order multiplied by 1.04, the ratio of the two methods' cubic forces in one shaken supercell.", "The conductivity is the lattice's alone, with three-phonon, four-phonon and natural isotope scattering, and is a mean over directions unless one is named. Relaxation times were summed over a mesh of 29,791 wavevectors, except in the three lowest branches, which our own script summed over 6,000 distinct ones that crowd towards Γ. There the three- and four-phonon rates are interpolated, with the three-phonon ones near Γ calculated on meshes two and four times as fine. For longer waves than were calculated, both are taken to fall as the square of the frequency. What the full solution of the Boltzmann equation adds to the relaxation times' result was taken from a mesh of 9,261 wavevectors, and the tunnelling between branches was added."], "known_error": "This method missed our pass mark against measurements at 300 K. For 11 impurities that give few free carriers, r²SCAN's added thermal resistivity is typically off by a factor of 1.6, either way, where the mark was 1.5. The worst three are off by 2.5 to 3, and the conductivity itself typically by 22%. Of 21 pairs of their samples that differ clearly, 15 are in the right order. A twelfth impurity gave no result. It's much worse for dopants that give free carriers. For five in Si, 3C-SiC and GaN, the measured added resistivity is typically four times r²SCAN's, and can be far more, probably because the carriers' own scattering is left out. So these values aren't those of a crystal with that many free carriers. The change in the force constants is cut off beyond the nearest atoms, in every method alike. Against r²SCAN's own forces for a frozen sound wave, on ten dopants, that put the bonds' part of the scattering off by about 10% in the middle of the acoustic band, and by a typical factor of 1.5 (2.7 at worst) at the lowest frequencies tested, either way. Against published calculations of 12 defects, r²SCAN's added resistivity is within 40% for nine. For three shallow dopants it's about two to four times smaller than theirs, which we haven't explained."}, "results": {"r²SCAN": {"mean_conductivity_at_300_K_without_free_carriers_W_per_m_K": {"pure": 63.4, "1e17 per cm³": 63.3, "1e18 per cm³": 62.4, "1e19 per cm³": 55.4, "1e20 per cm³": 32.5, "1e21 per cm³": 13.1}, "defects_per_cm3_that_lower_it_by": {"a tenth": 7.4e+18, "half": 1.1e+20}, "with_1e20_defects_per_cm3": {"fall_at_300_K_percent": 49, "added_thermal_resistivity_at_300_K_m_K_per_kW": 15, "conductivity_at_300_K_with_part_of_the_scattering_W_per_m_K": {"the change of mass alone": 35.4, "the change of the bonds alone": 47.1}, "other_conductivities_W_per_m_K": {"at 200 K": {"pure": 114, "with_defects": 45.9}, "at 400 K": {"pure": 41.8, "with_defects": 25.1}, "at 600 K": {"pure": 23.1, "with_defects": 16.7}, "with boundaries that limit free paths to 20 nm, at 300 K": {"pure": 5.05, "with_defects": 3.96}, "with boundaries that limit free paths to 100 nm, at 300 K": {"pure": 14.2, "with_defects": 9.05}, "with boundaries that limit free paths to 1000 nm, at 300 K": {"pure": 36.9, "with_defects": 19.5}}, "below_which_half_of_the_heat_is_carried_by_relaxation_times_at_300_K": {"frequency_THz": {"pure": 1.5}, "free_path_nm": {"pure": 620}}, "mean_scattering_rates_of_phonons_at_300_K_per_ns": {"0.5 THz": {"by_the_defects": 0.042, "by_their_mass_alone": 0.03, "by_their_bonds_alone": 0.013, "in_the_pure_crystal": 1.2}, "1 THz": {"by_the_defects": 0.74, "by_their_mass_alone": 0.55, "by_their_bonds_alone": 0.3, "in_the_pure_crystal": 5.0}, "1.5 THz": {"by_the_defects": 5.5, "by_their_mass_alone": 3.6, "by_their_bonds_alone": 3.0, "in_the_pure_crystal": 5.9}, "2 THz": {"by_the_defects": 26, "by_their_mass_alone": 16, "by_their_bonds_alone": 11, "in_the_pure_crystal": 20}}}, "lowest_resonance": {"frequency_THz": 3.0}, "the_guest's_neighbours": [{"to": "4 P", "distance_Å": 2.53, "stretching_constant_eV_per_Å2": 4.2}], "In's_neighbours_in_the_pure_crystal": [{"to": "4 P", "distance_Å": 2.58, "stretching_constant_eV_per_Å2": 5.6}], "principal_stiffnesses_against_moving_that_atom_alone_eV_per_Å2": {"Mg": [6.6, 6.6, 6.6], "In in the pure crystal": [9.1, 9.1, 9.1]}}, "HSE06": {"mean_conductivity_at_300_K_without_free_carriers_W_per_m_K": {"pure": 70.2, "1e17 per cm³": 70.0, "1e18 per cm³": 68.9, "1e19 per cm³": 60.7, "1e20 per cm³": 34.9, "1e21 per cm³": 13.8}, "defects_per_cm3_that_lower_it_by": {"a tenth": 6.9e+18, "half": 9.9e+19}, "with_1e20_defects_per_cm3": {"fall_at_300_K_percent": 50, "added_thermal_resistivity_at_300_K_m_K_per_kW": 14, "conductivity_at_300_K_with_part_of_the_scattering_W_per_m_K": {"the change of mass alone": 38.7, "the change of the bonds alone": 49.7}, "other_conductivities_W_per_m_K": {"at 200 K": {"pure": 124, "with_defects": 48.8}, "at 400 K": {"pure": 46.4, "with_defects": 27.1}, "at 600 K": {"pure": 26.5, "with_defects": 18.5}, "with boundaries that limit free paths to 20 nm, at 300 K": {"pure": 5.17, "with_defects": 4.05}, "with boundaries that limit free paths to 100 nm, at 300 K": {"pure": 14.8, "with_defects": 9.37}, "with boundaries that limit free paths to 1000 nm, at 300 K": {"pure": 39.8, "with_defects": 20.6}}, "below_which_half_of_the_heat_is_carried_by_relaxation_times_at_300_K": {"frequency_THz": {"pure": 1.6}, "free_path_nm": {"pure": 690}}, "mean_scattering_rates_of_phonons_at_300_K_per_ns": {"0.5 THz": {"by_the_defects": 0.038, "by_their_mass_alone": 0.027, "by_their_bonds_alone": 0.013, "in_the_pure_crystal": 1.1}, "1 THz": {"by_the_defects": 0.68, "by_their_mass_alone": 0.48, "by_their_bonds_alone": 0.28, "in_the_pure_crystal": 4.9}, "1.5 THz": {"by_the_defects": 4.7, "by_their_mass_alone": 2.9, "by_their_bonds_alone": 2.9, "in_the_pure_crystal": 4.6}, "2 THz": {"by_the_defects": 21, "by_their_mass_alone": 13, "by_their_bonds_alone": 13, "in_the_pure_crystal": 17}}}, "lowest_resonance": {"frequency_THz": 3.1}, "the_guest's_neighbours": [{"to": "4 P", "distance_Å": 2.53, "stretching_constant_eV_per_Å2": 4.2}], "In's_neighbours_in_the_pure_crystal": [{"to": "4 P", "distance_Å": 2.56, "stretching_constant_eV_per_Å2": 5.8}], "principal_stiffnesses_against_moving_that_atom_alone_eV_per_Å2": {"Mg": [6.6, 6.6, 6.6], "In in the pure crystal": [9.4, 9.4, 9.4]}}, "PBEsol": {"mean_conductivity_at_300_K_without_free_carriers_W_per_m_K": {"pure": 52.4, "1e17 per cm³": 52.4, "1e18 per cm³": 51.6, "1e19 per cm³": 46.0, "1e20 per cm³": 27.9, "1e21 per cm³": 11.9}, "defects_per_cm3_that_lower_it_by": {"a tenth": 7.8e+18, "half": 1.2e+20}, "with_1e20_defects_per_cm3": {"fall_at_300_K_percent": 47, "added_thermal_resistivity_at_300_K_m_K_per_kW": 17, "conductivity_at_300_K_with_part_of_the_scattering_W_per_m_K": {"the change of mass alone": 31.3, "the change of the bonds alone": 36.5}, "other_conductivities_W_per_m_K": {"at 200 K": {"pure": 97.6, "with_defects": 40.2}, "at 400 K": {"pure": 34.2, "with_defects": 21.3}, "at 600 K": {"pure": 18.5, "with_defects": 13.8}, "with boundaries that limit free paths to 20 nm, at 300 K": {"pure": 4.65, "with_defects": 3.69}, "with boundaries that limit free paths to 100 nm, at 300 K": {"pure": 12.4, "with_defects": 8.1}, "with boundaries that limit free paths to 1000 nm, at 300 K": {"pure": 30.6, "with_defects": 16.7}}, "below_which_half_of_the_heat_is_carried_by_relaxation_times_at_300_K": {"frequency_THz": {"pure": 1.4}, "free_path_nm": {"pure": 630}}, "mean_scattering_rates_of_phonons_at_300_K_per_ns": {"0.5 THz": {"by_the_defects": 0.055, "by_their_mass_alone": 0.035, "by_their_bonds_alone": 0.022, "in_the_pure_crystal": 1.5}, "1 THz": {"by_the_defects": 1.0, "by_their_mass_alone": 0.65, "by_their_bonds_alone": 0.57, "in_the_pure_crystal": 4.5}, "1.5 THz": {"by_the_defects": 9.1, "by_their_mass_alone": 4.8, "by_their_bonds_alone": 7.5, "in_the_pure_crystal": 9.6}, "2 THz": {"by_the_defects": 37, "by_their_mass_alone": 26, "by_their_bonds_alone": 16, "in_the_pure_crystal": 27}}}, "lowest_resonance": {"frequency_THz": 2.8}, "the_guest's_neighbours": [{"to": "4 P", "distance_Å": 2.52, "stretching_constant_eV_per_Å2": 4.2}], "In's_neighbours_in_the_pure_crystal": [{"to": "4 P", "distance_Å": 2.57, "stretching_constant_eV_per_Å2": 5.6}], "principal_stiffnesses_against_moving_that_atom_alone_eV_per_Å2": {"Mg": [6.5, 6.5, 6.5], "In in the pure crystal": [8.9, 8.9, 8.9]}}}, "agreement": "At 300 K, 1e20 of these defects per cm³ lower the mean conductivity by 49% in r²SCAN, 50% in HSE06 and 47% in PBEsol. So the methods agree closely on the added resistivity, whose largest value is 1.17 times the smallest. Beside that of the In that it replaces, the guest's mean stiffness is 27% lower in r²SCAN, 29% lower in HSE06 and 27% lower in PBEsol. In every method the change of mass alone scatters more than that of the bonds. The lowest resonance is at 3.0 THz in r²SCAN, 3.1 THz in HSE06 and 2.8 THz in PBEsol.", "structure": {"host": {"cell_in_Å": {"r²SCAN": {"a": 5.947}, "HSE06": {"a": 5.922}, "PBEsol": {"a": 5.932}}, "sites_in_r²SCAN": [["In", "4a", 0.0, 0.0, 0.0], ["P", "4c", 0.25, 0.25, 0.25]], "starting_structure": "a measured one from the Crystallography Open Database"}, "the_guest's_place_in_r²SCAN_as_fractions_of_the_cell": [0.0, 0.0, 0.0], "nearby_atoms_in_r²SCAN_in_Å_from_the_guest_with_x_along_a_and_y_in_the_plane_of_a_and_b": [["Mg", 0.0, 0.0, 0.0], ["P", 1.46, 1.46, 1.46], ["P", -1.46, -1.46, 1.46], ["P", -1.46, 1.46, -1.46], ["P", 1.46, -1.46, -1.46], ["In", 2.95, 2.95, 0.03], ["In", -2.95, -2.95, 0.03], ["In", -2.95, 0.03, -2.95], ["In", -0.03, 2.95, -2.95], ["In", 2.95, 0.03, 2.95], ["In", -0.03, -2.95, 2.95], ["In", 2.95, -2.95, -0.03], ["In", 0.03, -2.95, -2.95], ["In", 2.95, -0.03, -2.95], ["In", -2.95, 2.95, -0.03], ["In", -2.95, -0.03, 2.95], ["In", 0.03, 2.95, 2.95]]}, "notes": {"on all the methods": ["These values are for this defect alone, spread at random, with no clusters or precipitates. The higher concentrations may be far more than the crystal can dissolve.", "A charged defect comes with free carriers or with other defects that balance its charge, and their own scattering is left out, as is any heat that carriers conduct. For a shallow dopant, the free carriers can scatter more than the dopant does.", "The charge's pull on the ions is included only within the supercell. In 16 tests in r²SCAN, carrying it on to 11 Å by Coulomb's law typically raised the added resistivity by about 10% (from −4 to +21%), so it's probably a little low here, unless other charges screen that pull. The rates at the lowest frequencies typically rose by half, and at most nearly threefold, while some others fell. In 56 more tests it moved the lowest resonance by over 10% in about a tenth, and at most by a factor of two.", "Spin–orbit coupling is left out.", "In r²SCAN, the added resistivity at 1e20 per cm³ changes by 1.5% without the finest mesh of wavevectors, by relaxation times, and by 17% if the second neighbours' own force constants come from the strain alone. So the change in the bonds reaches far, and some of it probably lies beyond the atoms that were moved.", "The pure crystal's own force constants and scattering rates were calculated once beforehand, in 161 core-hours, which the runs below leave out.", "VASP prints its BRMIX warning once in a charged cell's first, rough run, since that starts from neutral atoms' density. That one is harmless."]}, "run_times": ["r²SCAN relaxation in VASP, 2 runs (64 to 216 atoms): 393 to 1,590 s each on 32 vCPUs (AMD EPYC, Intel Xeon).", "r²SCAN relaxation in VASP (64 atoms): 60 s on 16 vCPUs (Intel Xeon).", "r²SCAN force constants in VASP (64 atoms): 1,157 s on 16 vCPUs (AMD EPYC).", "the change in the force constants, and the supercell's stability, 4 runs: 1 to 2 s each on 4 vCPUs (AMD EPYC, Intel Xeon).", "r²SCAN force constants in VASP, 2 runs (216 atoms): 1,215 to 1,510 s each on 32 vCPUs (AMD EPYC).", "the T-matrix, and the Boltzmann equation in phono3py, 3 runs: 288 to 324 s each on 16 vCPUs (Intel Xeon).", "the scattering's phase shifts, for any resonances, 3 runs: 76 to 118 s each on 16 vCPUs (AMD EPYC, Intel Xeon).", "HSE06 relaxation in VASP (64 atoms): 385 s on 16 vCPUs (AMD EPYC).", "HSE06 force constants in VASP (64 atoms): 1,160 s on 16 vCPUs (AMD EPYC).", "PBEsol relaxation in VASP (64 atoms): 131 s on 16 vCPUs (AMD EPYC).", "PBEsol force constants in VASP (64 atoms): 216 s on 16 vCPUs (AMD EPYC)."]}